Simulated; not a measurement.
{"formula": "La3RuSb", "space_group": "Pnma", "property": "plasma frequency and Fermi velocity", "method": {"name": "r²SCAN+rVV10", "program": "The DFT code and BoltzTraP2 26.3.1", "known_error": "In our tests on 28 metals, its plasma frequencies missed the measured ones by 13% in the median and were mostly too high, most of all in the magnets Fe and FeSn, at 1.7 and 2.6 times the measured."}, "notes": ["BoltzTraP2 interpolated the bands from 444 irreducible k-points. The sums over the Fermi surface are at 300 K, without spin–orbit coupling. The plasma frequency is Drude's, unscreened. All electrons are taken to have one mean free path λ, which isn't calculated. Correlations that make electrons heavier are left out."], "values": {"plasma_frequency_eV": 1.73, "rms_fermi_velocity_1e5_m_per_s": 2.32, "resistivity_times_mean_free_path_1e-16_ohm_m2": 40.7, "lowest_plasma_frequency_eV": 1.17, "highest_plasma_frequency_eV": 1.99, "resistivity_times_mean_free_path_along_best_axis_1e-16_ohm_m2": 30.4, "resistivity_times_mean_free_path_along_worst_axis_1e-16_ohm_m2": 87.5}, "structure": {"cell": {"a": 8.419, "b": 4.629, "c": 15.37}, "sites": [["La", "4c", 0.0291, 0.25, 0.107], ["La", "4c", 0.1472, 0.25, 0.5063], ["La", "4c", 0.3015, 0.25, 0.7893], ["Ru", "4c", 0.1668, 0.25, 0.9316], ["Sb", "4c", 0.4156, 0.25, 0.1752]], "relaxed_in": "r²SCAN+rVV10", "starting_structure": "a calculated one from the Alexandria database"}, "ground_state": {"method": "r²SCAN+rVV10", "program": "dft", "energy_above_hull_meV_per_atom": 0, "magnetic_order": "none"}, "notes_on_the_results": {"notes": ["The plasma frequency is 1.99 eV along b, 1.91 along a and 1.17 along c, with a root mean square of 1.73. On their own k-mesh, these sums have 0.64 states per eV and atom at the Fermi level.", "The resistivity times λ is 30.4 × 10⁻¹⁶ Ω m² along b, 34.1 along a and 87.5 along c, with a harmonic mean of 40.7."]}, "run_times": {"this_property": ["r²SCAN+rVV10 single point with band energies, 7 runs (20 atoms, 80 k-points): from 26 s (bands at 36 k-points) to 1.8 min (bands at 320 k-points) on 16 vCPUs (AMD EPYC), summing to 7.8 min.", "BoltzTraP2, band interpolation and Boltzmann transport, 4 runs (20 atoms): from 2 s (10 bands, 36 irreducible k-points) to 3 s (11 bands, 444 irreducible k-points) on 4 vCPUs (AMD EPYC), summing to 10 s.", "Together these used 2.1 vCPU-hours."]}}